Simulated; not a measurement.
{"formula": "UO2At", "space_group": "Cmcm", "property": "band gap", "method": {"name": "HSE06, without phonons or spin–orbit coupling", "program": "dft", "known_error": "We have no test on such magnets, and in our tests on four magnetic dioxides of actinides HSE06 missed the measured gap by 0.3 eV on average."}, "notes": ["Whether the gap is direct is judged in the zone of the magnetic cell, which is twice as large as the crystal's primitive cell and folds its bands.", "Spin–orbit coupling, which is left out, splits the 5f bands of uranium, and may change this gap markedly.", "HSE06 with spin–orbit coupling isn't set up here for magnets.", "The remaining notes are on the crystal's structure and ground state.", "Nearly all the compounds of At from which the hull is built are copies of like elements' compounds, so a missing competing phase is likelier than usual.", "Spin–orbit coupling, left out unless a result names it, is strong in At. In our r²SCAN tests it raised four astatides' formation energies by 0.2 eV per At atom, lowered KAtF₄'s by as much, and narrowed the astatides' gaps by up to 0.9 eV.", "A partly filled 5f shell has several states in r²SCAN, and a calculation can end in one that is up to 0.1 eV per atom above the lowest, with another gap and another ranking of the magnetic orders.", "The ground state's moments on uranium are the spins alone, without the orbital moments that spin–orbit coupling brings. The real moments on uranium, and their order, may be quite different, or they may vanish.", "r²SCAN puts the filled 5f levels of uranium too high and the empty ones too low, so the real gap may be much wider than r²SCAN's, as it was by 1.5 to 2 eV in our tests of three dioxides.", "The ground state's two gaps alone don't show whether spin–orbit coupling has inverted the bands.", "r²SCAN+rVV10 can choose the wrong magnetic order, or give one to a crystal that really has none."], "caution": "The crystal's structure or ground state is in some doubt; see the notes after the results.", "structure": {"cell": {"a": 4.13, "b": 22.363, "c": 4.102}, "sites": [["U", "4c", 0, 0.0679, 0.25], ["O", "4c", 0, 0.5684, 0.25], ["O", "4c", 0, 0.967, 0.25], ["At", "4c", 0, 0.8186, 0.25]], "relaxed_in": "r²SCAN+rVV10", "starting_structure": "a guess, made by putting other elements into another crystal's structure, with its cell estimated from like compounds, by learned potentials and a fit to DFT's volumes"}, "values": {"band_gap_eV": 1.2, "gap_type": "indirect, but nearly direct", "least_direct_gap_eV": 1.22, "band_gap_with_spin_orbit_eV": null}, "ground_state": {"method": "r²SCAN+rVV10", "program": "dft", "energy_above_hull_meV_per_atom": 55, "band_gap_eV": 0.4, "band_gap_with_spin_orbit_eV": 0.37, "magnetic_order": "antiferromagnetic"}, "notes_on_the_results": {"notes": ["The remaining notes are on the crystal's structure and ground state.", "In its magnetic order, a distortion strains the crystal by up to 0.2% and shifts atoms by up to 0.06 Å, which is averaged out in the structure that is given."]}, "run_times": {"this_property": ["HSE06 single point with band energies, 2 runs (16 atoms, 24 k-points, bands at 7 k-points, spin-polarised): 14 to 23 min each on 16 vCPUs (Intel Xeon).", "PBEsol+U single point, 2 runs (16 atoms, 9 k-points, spin-polarised): 29 s to 4.8 min each on 4 vCPUs (Intel Xeon).", "PBEsol+U search for the lowest filling of the orbitals (16 atoms, 9 k-points, spin-polarised, light settings): 4.8 min on 4 vCPUs (Intel Xeon).", "Together these used 11 vCPU-hours."]}}